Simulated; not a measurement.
{"formula": "In2GeSe", "space_group": "I-42d", "property": "point defect", "of": {"defect": "interstitial H"}, "method": {"name": "HSE06 supercell at one k-point, with the atoms held where r²SCAN+rVV10 left them after a search in PBEsol, and corrected for its size", "program": "VASP 6.6.1, with our DFT code for the band gap and the permittivities, and pydefect 0.10.1 for the correction", "known_error": "Hydrogen's levels were 0.09 eV from measured ones on average in eight semiconductors."}, "notes": ["Charges from +1 to −1 were calculated, in a supercell of 48 atoms whose images lie 11.5 Å apart. There, at one mean-value k-point, away from Γ, VASP relaxed twelve defect structures with PBEsol, and then, with r²SCAN+rVV10, the best at each charge that the defect held. A relaxation stops, often at its first step in the second functional, once it is predicted to gain under 4 meV more in the first or 8 meV in the second, and that gain is counted. One that runs out of steps may have up to 50 meV left. The size correction (after Kumagai and Oba) uses a static permittivity of 15.5 to 17.1 by axis, from our DFT code's perturbation theory with r²SCAN. That functional gives this crystal a direct gap of only 0.24 eV, so the permittivity is a rough one, from a coarse k-mesh that avoids the points of high symmetry.", "A shallow level's depth isn't the hybrid's own, since the model takes its mass and permittivity from the study in r²SCAN."], "caution": "Some of these results are doubtful; see the notes after them.", "structure": {"cell": {"a": 6.122, "c": 12.458}, "sites": [["In", "8d", 0.2283, 0.25, 0.125], ["Ge", "4a", 0, 0, 0], ["Se", "4b", 0, 0, 0.5]], "relaxed_in": "r²SCAN+rVV10", "starting_structure": "a calculated one from the Alexandria database"}, "values": {"host_band_gap_eV": 0.49, "stable_charges": [1, 0], "transition_levels": [{"charges": "+1/0", "above_valence_band_eV": 0.49, "below_conduction_band_eV": 0.0, "kind": "shallow donor"}]}, "ground_state": {"method": "r²SCAN+rVV10", "program": "our DFT code", "energy_above_hull_meV_per_atom": 15, "magnetic_order": "none"}, "notes_on_the_results": {"notes": ["VASP then ran HSE06 on two of the defect's structures and on the perfect cell, with the atoms held. Those are the states that were stable in r²SCAN or might become so, and the hybrid hasn't tested any other charge. The valence-band top is the perfect cell's highest level, moved by r²SCAN's step from its k-point to the true top, and the gap of 0.5 eV is HSE06's by our DFT code.", "As the Fermi level rises through the gap, the defect's charge goes from +1 to 0. (+1/0) is shallow: no deeper state of its electron was found, and a hydrogen-like model with a calculated band mass of 0.053 free-electron masses binds it by under 0.01 eV. No negative state was found to be stable in the gap.", "Counting from the valence-band top, the study from r²SCAN+rVV10's energies, in the same gap, has (+1/0) shallow, under 0.01 eV from the conduction-band bottom by a hydrogen-like model.", "At a charge of +1, it has 1 Ge at 1.60 Å and 1 In at 1.93 Å.", "In HSE06 some of the charge is in a band at a charge of 0, so that state is left out.", "These further numbers aren't settled. A state at a charge of 0 isn't counted, since some of the charge is in a band. If it is counted, then by HSE06's own states, at +1 and 0, (+1/0) lies 1.09 eV inside the conduction band. The energy of so spread an electron depends on the cell. At its one k-point, the perfect crystal's lowest empty level lies 1.35 eV above the conduction-band bottom, and the electron gains up to 0.09 eV by exchange with itself.", "Only its likeliest places were calculated, so a lower one may have been missed. With so narrow a gap in r²SCAN the bands are far from parabolic, so the band mass is rough, and so is a shallow level's depth. Only the nearest neighbours are listed, so longer bonds may be left out.", "The remaining notes are on the crystal's structure and ground state.", "In r²SCAN+rVV10, a gap as narrow as this crystal's is often half the real one, or less."]}, "run_times": {"this_property": ["Our DFT code, r²SCAN single point, 2 runs (8 atoms): 6 s (36 k-points) and 12 s (200 k-points) on 4 vCPUs (AMD EPYC).", "Our DFT code, r²SCAN single point with band energies, 4 runs (8 atoms): from 7 s (75 k-points, bands at 4 k-points) to 19 s (5×5×5 k-mesh, bands at 70 k-points) on 4 vCPUs, summing to 47 s.", "Our DFT code, HSE06 single point with band energies, 2 runs (8 atoms, 75 k-points): 56 s (bands at 1 k-point) and 68 s (bands at 3 k-points) on 16 vCPUs (AMD EPYC).", "Our DFT code, r²SCAN DFPT permittivity and Born charges with their ground state (8 atoms, 32 k-points): 7.5 min on 4 vCPUs (Intel Xeon 6975P-C).", "Our DFT code, r²SCAN DFPT Γ-point phonons with their ground state (8 atoms, 32 k-points): 12 min on 4 vCPUs (Intel Xeon 6975P-C).", "pydefect, finite-size charge corrections, 13 runs: 2 to 3 s each on 4 vCPUs, summing to 34 s.", "Its runs, timed or not, include those on the perfect crystal, and the semilocal search for the defect's structures."]}}